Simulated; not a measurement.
{"formula": "Hf4Co4Si7", "space_group": "I4/mmm", "property": "band gap", "method": {"name": "HSE06, without phonons or spin–orbit coupling", "program": "dft", "known_error": "In our tests HSE06 closed several narrow gaps, of up to 0.3 eV, and an optical one of 0.75 eV. A zero can also be false where the real crystal has a lower symmetry."}, "values": {"band_gap_eV": 0.0}, "structure": {"cell": {"a": 12.778, "c": 5.001}, "sites": [["Hf", "8h", 0.3624, 0.3624, 0], ["Hf", "8i", 0.1968, 0, 0], ["Co", "16k", 0.1479, 0.6479, 0.25], ["Si", "4e", 0, 0, 0.2489], ["Si", "8h", 0.2107, 0.2107, 0], ["Si", "8i", 0.4079, 0, 0], ["Si", "8j", 0.1971, 0.5, 0]], "relaxed_in": "r²SCAN", "starting_structure": "a calculated one from the Materials Project"}, "ground_state": {"method": "r²SCAN", "program": "dft", "energy_above_hull_meV_per_atom": 0, "band_gap_eV": 0.0, "band_gap_with_spin_orbit_eV": 0.0, "magnetic_order": "none"}, "run_times": {"this_property": ["HSE06 single point with band energies (30 atoms, 81 k-points, bands at 10 k-points): 18 min on 32 vCPUs (AMD EPYC)."]}}